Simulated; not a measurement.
{"material": "rutile TiO₂ with 2 Al for Ti and 1 O vacancy in 16 formula units, in the lowest arrangement found, as a (101) film clamped to the lattice of RuO₂", "wanted": "its permittivity, soft modes and gap, as a capacitor's dielectric", "series": ["rutile TiO₂ with 2 Al for Ti and 1 O vacancy in 16 formula units, in the lowest arrangement found, as a (hkl) film clamped to the lattice of RuO₂: the film's plane changes", "rutile TiO₂ with 2 Al for Ti and 1 O vacancy in 16 formula units, in the lowest arrangement found, as a (101) film strained towards the lattice of RuO₂: the share of the misfit changes", "rutile TiO₂ with 2 Al for Ti and 1 O vacancy in 16 formula units, in the lowest arrangement found, as a (101) film clamped to the lattice of an electrode: the electrode changes", "rutile TiO₂ with n times 2 Al for Ti and 1 O vacancy, in the lowest arrangement found, as a (101) film clamped to the lattice of RuO₂: the share changes"], "method": "Plane-wave PAW DFT in VASP 6.6.1 (a patched build, r10), at 0 K and without spin, in a neutral periodic cell, Ti₁₄Al₂O₃₁. It has a cutoff of 600 eV, mostly the GW potentials, a correction for Pulay stress, and 8 k-points, moved a quarter of a step off Γ. The learned potential PET-MAD relaxed all 44 distinct arrangements of the added and missing atoms, and the film keeps the stress-free cell's. It then searched for distortions from 33 shaken starts, and PBEsol relaxed its lowest 2 minima and went on from the lowest. The arrangements had two searches, of which the second and longer favoured symmetric ones, and replaced the first only if PBEsol put it 3 meV per formula unit lower. Each functional relaxed the atoms and the lattice itself, and went on downhill wherever a vibration at Γ was unstable, alone or with a strain, whose stiffness was taken from the learned potential. So only distortions with this cell's period were tried. The film is a bulk cell with no surfaces, which can stretch and shear out of its plane. Its strain is counted from the stress-free cell's lattice in the same functional, with the shear that its dopants' order gives it, and is positive in tension. The electrode gives only its lattice, which is relaxed in that functional without spin. The misfit is between the two crystals' lattices, each averaged to its ideal phase's symmetry. Force constants are by central differences: along all 138 directions in PBEsol, and along the soft and polar ones (17 in r²SCAN+rVV10 and 18 in the LDA) in the others, with PBEsol's between the rest. Optical permittivities and Born charges are by perturbation theory, which VASP doesn't have for meta-GGAs. So each permittivity that is labelled r²SCAN+rVV10 has that functional's structure and forces, but PBEsol's optical part and Born charges on that structure. For fields of 1 MV/cm, the atoms are relaxed at fixed strain under the field's forces on their zero-field Born charges, with the symmetry that the field leaves. Gaps are on a finer mesh through Γ. A hybrid's is for the r²SCAN+rVV10 structure, as PBEsol's gap there plus the hybrid's change from it on a coarse mesh. The dielectric-dependent hybrid is PBE0 with its share of exact exchange set to 1 over PBEsol's mean optical permittivity there.", "definitions": "Permittivities are relative and at fixed strain, for one domain with classical ions at 0 K, and have no part from moving walls, hopping defects or carriers. a, b and c are the conventional axes of the ideal rutile structure, as this cell deforms them. Where it shears them, values along a, b and c are along the three perpendicular directions that lie nearest to them. A mean is a third of the trace. A numerical range is for every force constant being 0.1 eV/Å² stiffer or softer, and a permittivity is given as over a value where a direction that carries a dipole is too flat to resolve. The permittivity between two fields is the change in electric displacement over the change in field, each applied to the relaxed cell. An axis's soft mode is the lowest transverse vibration that gives at least a tenth of the ions' permittivity along it, or else the one that gives most. Where several give about a tenth, a slight change in the forces can change which that is. Even with no strain, a film's plane can split equal vibrations, and so their share. A negative frequency is an imaginary one. A polar distortion is one that allows a polarisation which the ions on their ideal sites wouldn't, and may be only a dopant's off-centring. Shifts are from the nearest ideal sites, less the anions' mean shift. Their polarisation has no part from the electrons, and includes that of the atoms that move around a dopant or vacancy, which isn't ferroelectricity. Space groups hold within 0.012 Å, and coordinations are Hoppe's effective ones. A cell's framework is the bonds of the cations on Ti's sites, up to 1.3 times each one's mean length. The cell counts as its phase while it keeps most of the ideal framework's bonds, gains few others, and keeps roughly its shape, so it may be tilted, distorted, or rebuilt around a dopant.", "known_errors": ["Against measurements, where the first method is judged by marks that were set beforehand. In these checks alone, a cell with any polar distortion counts as having a 1/ε of 0, since none of the measured crystals is ferroelectric.", "1/ε of rutile, anatase, SnO₂ and GeO₂ at room temperature, in r²SCAN+rVV10, PBEsol and the LDA: 7 values are off by a mean 27%, 31% and 21%, or with signs −23%, −31% and −19% (mark 20%). That misses.", "1/ε of rutile, titanates and BaZrO₃ under 50 K, in r²SCAN+rVV10, PBEsol and the LDA: 6 values are off by a mean 32%, 49% and 31%, or with signs −27%, −49% and −2.7% (mark 20%). That misses.", "1/ε between undoped oxides or their axes, in r²SCAN+rVV10, PBEsol and the LDA: 20 changes are off by 23%, 24% and 26% of their mean size (mark 50%); the sign is right in 20, 20 and 20 of 20 (mark 80%). That passes. Scored again afterwards, with each polar cell's own permittivity: 20 changes are off by 24%, 26% and 26% of their mean size; the sign is right in 20, 19 and 20 of 20.", "1/ε with doping or alloying, in rutile, perovskites and MgO, where Al in rutile has only a sign, in r²SCAN+rVV10, PBEsol and the LDA: 7 changes are off by 132%, 122% and 136% of their mean size (mark 50%); the sign is right in 8, 5 and 7 of 10 (mark 80%). That misses. Scored again afterwards, with each polar cell's own permittivity: 7 changes are off by 62%, 72% and 63% of their mean size; the sign is right in 8, 6 and 7 of 10.", "Anatase's soft mode under strain, with no measurement on strained rutile, in r²SCAN+rVV10, PBEsol and the LDA: 3 changes are off by 113%, 121% and 62% of their mean size (mark 50%); the sign is right in 3, 3 and 3 of 3 (mark 100%). That misses.", "SrTiO₃'s permittivity between ±1 MV/cm at room temperature, from a fit that is probably extrapolated, and which of two directions in rutile a field lowers more, in r²SCAN+rVV10, PBEsol and the LDA: 1 value is off by 39%, 54% and 17%, or with signs 39%, 54% and 17% (mark 30%); the sign is right in 1, 1 and 1 of 1 (mark 100%). That misses.", "Undoped oxides' soft modes at room temperature, in r²SCAN+rVV10, PBEsol and the LDA: 11 values are off by a mean 17%, 27% and 15%, or with signs −14%, −27% and −9% (mark 15%). That misses.", "Lattice constants from rutile to RuO₂, IrO₂ and SnO₂, in r²SCAN+rVV10, PBEsol and the LDA: 6 changes are off by 10%, 17% and 16% of their mean size (mark 20%); the sign is right in 6, 6 and 6 of 6 (mark 100%). That passes.", "Undoped oxides' lattice constants at room temperature, in r²SCAN+rVV10, PBEsol and the LDA: 12 values are off by a mean 0.2%, 0.3% and 1.2%, or with signs −0.2%, −0.3% and −1.2% (mark 0.5%). That passes.", "Undoped oxides' optical permittivity, which for the first method is PBEsol's on its structure, in r²SCAN+rVV10, PBEsol and the LDA: 7 values are off by a mean 15%, 16% and 15%, or with signs 15%, 16% and 15% (mark 10%). That misses.", "Undoped oxides' gaps, mostly optical ones, in HSE06, the dielectric-dependent hybrid, r²SCAN+rVV10, PBEsol and the LDA: 18 values are off by a mean 8%, 6%, 29%, 42% and 40%, or with signs −2.6%, 3.0%, −29%, −42% and −40% (mark 10%); 11 changes are off by 38%, 20%, 38%, 48% and 43% of their mean size (mark 50%); the sign is right in 10, 11, 10, 9 and 10 of 11 (mark 80%). That passes.", "Undoped rutile TiO₂ is much too soft here. Its permittivity in r²SCAN+rVV10 is about 270 along a and 440 along c, against a measured 90 and 167 at room temperature, and 115 and 251 at 4 K (Samara and Peercy). So it probably turns polar too readily with strain or dopants. In PBEsol even the stress-free crystal distorts, by its vibration at (½, ½, ¼), which the real one doesn't.", "A ferroelectric cell's permittivity is that of one frozen domain. So a dopant or strain that makes it more polar can lower it here, and yet raise it at room temperature, by bringing the Curie point nearer. No such permittivity has a check against measurements.", "A finer k-mesh moved a soft mode's force constant by up to 0.1 eV/Å² in rutile, anatase and SrTiO₃, which is about 3% of a permittivity of 100, and 30% of one of 1,000. Equivalent axes can differ by as much. Four cases were repeated whole on finer meshes, which moved their gaps by under 1%.", "In the first 63 repeats in Quantum ESPRESSO, with other potentials, PBEsol's 1/ε differed by a median 3%. Soft crystals differed more: KTaO₃'s permittivity was about 330 here and 2,500 there, and BaO's 109 and 75.", "A doped cell is one arrangement, and not an average over them. So the arrangement, and the cell's shape, can decide the sign of a change, and of a trend with the share.", "The learned potential slightly favours polar forms. Of the first 135 cells that were searched again from another seed, two ended lower, by 1 and 4 meV per formula unit. "], "doubts": ["Some of these results are doubtful; see the notes after them."], "static_permittivity_normal_to_the_film": {"r²SCAN+rVV10": 322, "PBEsol": 630, "LDA": 231}, "static_permittivity_along_a_b_c": {"r²SCAN+rVV10": [83.2, 71.8, 396], "PBEsol": [107, 86.8, 770], "LDA": [74.9, 63.7, 277]}, "mean_static_permittivity": {"r²SCAN+rVV10": 184, "PBEsol": 323, "LDA": 138}, "principal_static_permittivities": {"r²SCAN+rVV10": [58.5, 95.3, 398], "PBEsol": [66.6, 122, 780], "LDA": [56.1, 81.4, 278]}, "optical_permittivity_along_a_b_c": {"PBEsol on the r²SCAN+rVV10 structure": [6.37, 6.2, 7.68], "PBEsol": [6.35, 6.17, 7.64], "LDA": [6.42, 6.24, 7.71]}, "normal to the film": {"static_permittivity's_numerical_range": {"r²SCAN+rVV10": [275, 394], "PBEsol": [474, 970], "LDA": [209, 259]}, "permittivity_between_fields_of_±1_MV_per_cm": {"r²SCAN+rVV10": 174, "PBEsol": 223, "LDA": 162}, "polarisation_gained_in_each_field_uC_per_cm2": {"r²SCAN+rVV10": [16.1, 14.58], "PBEsol": [24.7, 14.58], "LDA": [14.53, 13.99]}, "energy_stored_in_each_field_J_per_cm3": {"r²SCAN+rVV10": [6.38, 5.88], "PBEsol": [5.78, 5.47], "LDA": [6.27, 6.02]}}, "soft_mode_along_a_b_c_per_cm": {"r²SCAN+rVV10": [89, 89, 53], "PBEsol": [79, 79, 43], "LDA": [91, 93, 67]}, "its_share_of_the_ions'_permittivity": {"r²SCAN+rVV10": [0.34, 0.29, 0.64], "PBEsol": [0.42, 0.33, 0.91], "LDA": [0.25, 0.16, 0.51]}, "the_cell's_lowest_and_highest_optical_vibration_per_cm": {"PBEsol": [43, 893]}, "gap_eV": {"r²SCAN+rVV10": 2.35, "PBEsol": 2.0, "LDA": 1.98, "HSE06": 3.55, "dielectric-dependent hybrid": 3.34}, "dielectric-dependent_hybrid's_share_of_exact_exchange": 0.148, "space_group": {"r²SCAN+rVV10": "P1, whose arrangement is itself polar", "PBEsol": "P1, whose arrangement is itself polar", "LDA": "P1, whose arrangement is itself polar"}, "a_b_c_A": {"r²SCAN+rVV10": [4.597, 4.466, 2.951], "PBEsol": [4.603, 4.466, 2.944], "LDA": [4.565, 4.43, 2.923]}, "angles_deg": {"r²SCAN+rVV10": [90.0, 89.5, 89.0], "PBEsol": [90.0, 89.3, 88.9], "LDA": [90.0, 89.4, 89.0]}, "volume_per_formula_unit_A3": {"r²SCAN+rVV10": 30.29, "PBEsol": 30.26, "LDA": 29.56}, "mean_polar_shift_of_Ti_along_a_b_c_A": {"r²SCAN+rVV10": [0.034, 0.032, -0.001], "PBEsol": [0.034, 0.032, -0.015], "LDA": [0.034, 0.032, 0.0]}, "polarisation_of_the_ions'_shifts_by_formal_charges_uC_per_cm2": {"r²SCAN+rVV10": 7.7, "PBEsol": 8.1, "LDA": 7.8}, "as_a_film": {"normal_along_a_b_c": [0.54, 0.0, 0.84], "electrode's_a_c_A": {"r²SCAN+rVV10": [4.466, 3.106], "PBEsol": [4.466, 3.094], "LDA": [4.43, 3.077]}, "strain_of_a_c_that_sets_the_plane_percent": {"r²SCAN+rVV10": [-2.24, 5.62], "PBEsol": [-2.48, 5.49], "LDA": [-2.33, 5.67]}, "mean_stress_in_the_plane_GPa": {"r²SCAN+rVV10": -3.4, "PBEsol": -3.9, "LDA": -3.6}, "energy_over_the_stress-free_cell_meV_per_formula_unit": {"r²SCAN+rVV10": 8.8, "PBEsol": 11.5, "LDA": 9.3}}, "what_explains_them_in_r²SCAN+rVV10": {"by_element": {"Al": {"mean_bond_A": 1.895, "shortest_bond_A": 1.862, "coordination": 6.0, "largest_shift_A": 0.07, "mean_PBEsol_born_charge_along_a_b_c_e": [3.96, 3.87, 3.46]}, "Ti": {"mean_bond_A": 1.931, "shortest_bond_A": 1.755, "coordination": 5.6, "largest_shift_A": 0.4, "mean_PBEsol_born_charge_along_a_b_c_e": [5.67, 5.45, 7.1]}, "O": {"largest_shift_A": 0.19, "mean_PBEsol_born_charge_along_a_b_c_e": [-2.81, -2.71, -3.43]}}, "framework's_bonds": {"ideal": 93, "lost": 0, "new": 0}, "cations_on_the_sites_beside_each_anion_vacancy": ["Ti Ti Ti"], "valence_edge": {"over_the_mean_potential_at_the_oxygen_cores_eV": 122.74, "elements'_shares": {"O": 0.98}}, "conduction_edge": {"over_the_mean_potential_at_the_oxygen_cores_eV": 125.09, "elements'_shares": {"Ti": 0.95, "O": 0.05}}}, "changes": {"from": "rutile TiO₂ with 2 Al for Ti and 1 O vacancy in 16 formula units, in the lowest arrangement found, as a (101) film at 0% biaxial strain", "1000 over the static permittivity normal to the film": {"r²SCAN+rVV10": 1.6, "PBEsol": -2.4, "LDA": 1.3, "methods_agree_on_the_sign": "no"}, "1000 over the mean static permittivity": {"r²SCAN+rVV10": 2.7, "PBEsol": -2.7, "LDA": 2.1, "methods_agree_on_the_sign": "no"}, "the permittivity between fields of ±1 MV/cm normal to the film": {"r²SCAN+rVV10": -13.0, "PBEsol": -12.0, "LDA": -13.0, "methods_agree_on_the_sign": "yes"}, "the gap, in eV": {"r²SCAN+rVV10": 0.04, "PBEsol": -0.01, "LDA": 0.05, "HSE06": 0.04, "dielectric-dependent hybrid": 0.04, "methods_agree_on_the_sign": "too close to tell"}}, "r²SCAN+rVV10_structure": {"cell_A": [[4.892, 4.502, 5.74], [4.38, 4.511, -6.055], [-4.807, 4.43, -5.74]], "fractional_positions": {"Al": "0.1237 0.3667 0.9991; 0.3656 0.1242 0.9992", "Ti": "0.0085 0.0086 0.0000; 0.1213 0.8740 0.4967; 0.0010 0.4917 0.5097; 0.3704 0.6245 0.4969; 0.2460 0.2471 0.4999; 0.6241 0.3705 0.5034; 0.4897 0.0029 0.4872; 0.8739 0.1209 0.5032; 0.2696 0.7617 0.9991; 0.6318 0.9165 0.0010; 0.4750 0.4721 0.0027; 0.9183 0.6312 0.0010; 0.7611 0.2711 0.9992; 0.7463 0.7467 0.4997", "O": "0.0982 0.0927 0.5066; 0.2250 0.2761 0.6991; 0.4752 0.0213 0.7018; 0.0149 0.4704 0.2962; 0.1204 0.5858 0.0059; 0.2692 0.2202 0.2999; 0.1465 0.1526 0.9936; 0.3410 0.3343 0.0068; 0.5919 0.1144 0.0062; 0.0233 0.9634 0.8062; 0.2892 0.7203 0.8071; 0.1480 0.6519 0.4954; 0.3439 0.8472 0.4971; 0.5267 0.4827 0.8071; 0.2244 0.7756 0.1938; 0.3971 0.4023 0.4949; 0.5986 0.5924 0.5062; 0.7692 0.2180 0.8063; 0.4867 0.5315 0.1946; 0.6457 0.1540 0.4911; 0.8523 0.3379 0.5151; 0.7274 0.2930 0.1944; 0.9703 0.0304 0.1938; 0.7248 0.7735 0.7013; 0.9759 0.5255 0.6989; 0.5193 0.9698 0.2998; 0.4009 0.9136 0.9934; 0.7665 0.7188 0.2964; 0.8437 0.8380 0.0063; 0.9074 0.4076 0.9930; 0.8975 0.9022 0.4939"}}, "notes_on_the_results": {"doubts": ["In PBEsol a vibration that carries a dipole is so soft that the static permittivity normal to the film is uncertain by more than 20%.", "The functionals differ more than twofold on the static permittivity normal to the film.", "The dopants have one of several orientations to the film, the same at every strain. In the stress-free cell, PBEsol's permittivity is 254 normal to this plane, and 218 to 254 over the planes that are equivalent without dopants or distortions.", "In PBEsol a field of 1 MV/cm seems to switch the cell to another polarisation or form, which may even lie slightly lower, so the permittivity between the fields includes that jump, and may not be reversible.", "In r²SCAN+rVV10, PBEsol and the LDA the cell is polar, so its permittivity may be a frozen ferroelectric's, and far from that at room temperature."]}, "run_times": ["a search with the learned potential PET-MAD, 3 runs (12 to 47 atoms): 31 to 302 s each on 16 vCPUs (AMD EPYC).", "a search with the learned potential PET-MAD (47 atoms): 489 s on 32 vCPUs (AMD EPYC).", "PBEsol relaxation in VASP, 8 runs (47 atoms): 439 to 1,040 s each on 32 vCPUs (AMD EPYC, Intel Xeon).", "PBEsol forces on displaced atoms in VASP, 36 runs (47 atoms): 872 to 2,629 s each on 32 vCPUs (AMD EPYC, Intel Xeon).", "PBEsol relaxation in VASP (12 atoms): 276 s on 16 vCPUs (AMD EPYC).", "r²SCAN+rVV10 relaxation in VASP, 4 runs (47 atoms): 1,211 to 1,825 s each on 32 vCPUs (AMD EPYC, Intel Xeon).", "PBEsol permittivity and Born charges by perturbation theory in VASP, 3 runs (47 atoms): 3,115 to 4,740 s each on 32 vCPUs (AMD EPYC, Intel Xeon).", "r²SCAN+rVV10 forces on displaced atoms in VASP, 17 runs (47 atoms): 733 to 1,734 s each on 32 vCPUs (AMD EPYC, Intel Xeon).", "r²SCAN+rVV10 relaxation in VASP (12 atoms): 988 s on 16 vCPUs (AMD EPYC).", "r²SCAN+rVV10 relaxation under constant forces in VASP, 5 runs (47 atoms): 854 to 2,909 s each on 32 vCPUs (AMD EPYC).", "r²SCAN+rVV10 levels on a fine mesh in VASP (47 atoms): 822 s on 32 vCPUs (Intel Xeon).", "PBEsol relaxation under constant forces in VASP, 2 runs (47 atoms): 555 to 824 s each on 32 vCPUs (Intel Xeon).", "PBEsol levels on a fine mesh in VASP, 3 runs (47 atoms): 510 to 1,243 s each on 32 vCPUs (AMD EPYC).", "LDA relaxation in VASP, 2 runs (47 atoms): 993 to 1,003 s each on 32 vCPUs (AMD EPYC).", "LDA forces on displaced atoms in VASP, 9 runs (47 atoms): 357 to 1,333 s each on 32 vCPUs (AMD EPYC, Intel Xeon).", "LDA relaxation in VASP (12 atoms): 507 s on 16 vCPUs (AMD EPYC).", "LDA permittivity and Born charges by perturbation theory in VASP (47 atoms): 1,475 s on 32 vCPUs (AMD EPYC).", "LDA relaxation under constant forces in VASP, 2 runs (47 atoms): 884 to 1,012 s each on 32 vCPUs (AMD EPYC).", "LDA levels on a fine mesh in VASP (47 atoms): 683 s on 32 vCPUs (AMD EPYC).", "HSE06 single point in VASP, 2 runs (47 atoms): 1,288 to 1,633 s each on 32 vCPUs (AMD EPYC).", "dielectric-dependent hybrid single point in VASP (47 atoms): 1,318 s on 32 vCPUs (AMD EPYC)."]}